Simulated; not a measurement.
{"kind": "a ferroelectric domain wall's energy and its barrier to moving", "material": "ZrO₂", "phase": "the polar orthorhombic phase (Pca2₁), with its long axis a, its polar and spacer layers of oxygen stacked along b, and its polar axis c. Its non-polar parent is taken as the cubic fluorite", "condition": "a bulk crystal strained across its polar axis, by +1.5% along a and 0% along b, with c relaxed, as in a film", "wall": "180° wall on (010), with the tetragonal pattern kept and the polar layers in register", "domains": "B is A under the operation (−a,b,−c) about a cation's site of the cubic fluorite. The tetragonal pattern is the oxygen columns' alternating shift along a.", "route": "As the wall moves, each oxygen stays within its own tetrahedron of cations.", "method": "Plane-wave PAW DFT at 0 K, with no applied field and no zero-point energy, in our DFT code, whose builds are named with the runs below. The main method is r²SCAN+rVV10, on whose forces the structures were relaxed. The periodic cell has 132 sites and two walls, and is 56 Å long. Its first two vectors are the single domain's, and its third was free, under that domain's own stress, so that the energies are enthalpies. The two domains were joined at a plane and relaxed, from 1 start. The learned potential PET-MAD then relaxed 15 shaken or shifted copies of one wall, and DFT tried 2 of the other forms that it found. The step is a climbing elastic band of 7 images, on which one wall moves by 5.06 Å to its next like place, everywhere at once. PET-MAD relaxed 4 starting paths, and DFT 1 of them, with steps that the potential proposed. For those starts and steps, a rough term for long-range electric fields was added to the potential. All that was done again in r²SCAN and PBEsol, each from its own relaxed crystal. The values in LDA and HSE06 are single points on the main method's structures, stretched to each one's own lattice, which tend to agree better than separate relaxations would. At this wall the LDA can favour the form halfway through a step, where it usually has no point. So its barriers, which count from a band's ends, can lie far under its highest climbs, as they did by 21 to 69% in three alloys that are rich in Zr. Our DFT code's energies are on a 4×4×1 k-mesh through Γ, where the relaxations had it shifted, at a cutoff of 540 eV (510 in HSE06). Its search for lower electronic states was on for each of those points, which were closed shells, without spin. A real wall moves far more easily, by small nuclei and with the help of heat.", "numerical_checks": "In a few early wurtzites and PbTiO₃, VASP's wall energies and barriers on the same structures lay within 3% of these. In 19 walls a search three times as wide changed no energy by over 0.1%, and lowered no barrier by over 3.4 mJ/m² (7%). In short cells of 17 wurtzites and PbTiO₃ the RPA's wall energies lay 3 to 14% over r²SCAN's, and its barriers within 9%. In AgI, CuI and CuBr its energies were 25 to 290% higher, and its barriers up to 41%. In nine fluorites its energies lay within 3%, but for the Pbca wall's, which were about 10 mJ/m² (35 to 71%) lower, and its barriers were up to 54% higher. In longer cells GaN's values moved by under 1%, and the energy and barrier of PbTiO₃'s 90° wall by 1.5 and 11%.", "series": ["The 180° wall on (010), with the tetragonal pattern kept and the polar layers in register, moving so that each oxygen stays within its own tetrahedron of cations, in bulk ZrO₂ that is strained across its polar axis, changing the strain along a"], "lab_check": "No measured wall energy, barrier or binding energy was found for HfO₂ or ZrO₂, so these values are unchecked. Of the first twelve 180° walls calculated in Hf₀.₅Zr₀.₅O₂, the main method's lowest is the one that is locally Pbca, which is the one that has been imaged (PMC8814215). That is a weak test, since earlier calculations agree. A preprint's line scans find more La at two of HfO₂'s walls than in the domains (arXiv:2603.15041), and our mark, set beforehand, was that La paired with a vacancy binds by over 0.05 eV at more than half of the walls. It does so at four of the six that were calculated, one of them by only 0.07 eV, and the other two give no binding, since the vacancy hops. That too is weak, as it tests only a sign, and our rule for telling a hop was settled after those runs.", "wall_energy_mJ_per_m2": {"r²SCAN+rVV10": 303.5, "r²SCAN": 270.3, "PBEsol": 296.8, "LDA": 348.3, "HSE06": 261.5}, "barrier_to_one_step_mJ_per_m2": {"r²SCAN+rVV10": 19.1, "r²SCAN": 21.0, "PBEsol": 20.9, "LDA": 15.2, "HSE06": 22.2}, "agreement": "The methods agree on the sign of the wall's energy, and span 25% of the largest value. The methods agree on the sign of the barrier, and span 32% of the largest value.", "frame": "The wall lies in the xy plane, with the domain A above it and B below, and a step moves it upwards, so that B grows. From the non-polar parent, A's cations are shifted against its anions towards +x, and B's towards −x, and at a 90° wall both towards +z as well. A row is a line of atoms along x.", "in_r²SCAN+rVV10": {"single_domain": {"lattice_Å": {"a": 5.35, "b": 5.06, "c": 5.062}, "tensile_stress_GPa": {"a": 4.9, "b": 1.5, "c": 0.0}, "change_of_polarisation_as_the_wall_passes_by_Berry_phases_µC_per_cm2": 101.4}, "expansion_across_the_wall_pm": 10, "offset_of_A's_cation_lattice_from_B's_along_x_and_y_pm": [-1, 0], "rows_across_the_wall": {"columns": "element, height above the wall (Å), shift along x (Å) from the middle of its four cations in the cubic parent", "rows": ["O -7.6 0.537", "O -7.6 0.546", "O -5.0 0.005", "O -5.0 0.009", "O -2.5 0.383", "O -2.5 0.449", "O 0.0 -0.003", "O 0.0 0.000", "O 2.6 -0.385", "O 2.6 -0.450", "O 5.1 -0.005", "O 5.1 -0.009", "O 7.6 -0.538", "O 7.6 -0.546"]}, "bonds_and_charges": {"about": "An ion's neighbours are the counter-ions within 1.27 times the mean of its three shortest bonds.", "in_a_domain": {"O": {"least_and_most_Bader_charge": [-1.35, -1.34]}, "Zr": {"ions_by_number_of_neighbours": {"7": 4}, "shortest_mean_longest_bond_Å": [2.036, 2.168, 2.285], "least_and_most_Bader_charge": [2.69, 2.69]}}, "within_2.9_Å_of_the_wall": {"O": {"least_and_most_Bader_charge": [-1.36, -1.33]}, "Zr": {"ions_by_number_of_neighbours": {"7": 4}, "shortest_mean_longest_bond_Å": [2.031, 2.188, 2.443], "least_and_most_Bader_charge": [2.69, 2.69]}}, "the_same_at_the_top_of_the_step": {"Zr": {"ions_by_number_of_neighbours": {"7": 4, "8": 2}, "shortest_mean_longest_bond_Å": [2.021, 2.212, 2.608], "least_and_most_Bader_charge": [2.69, 2.69]}, "O": {"least_and_most_Bader_charge": [-1.36, -1.33]}}}, "step": {"wall's_area_in_the_cell_Å2": 27.1, "images'_energies_meV": [0, 21, 32, 26, 22, 29, 32, 20, 0], "share_of_the_step's_dipole_by_formal_charges": [0.0, 0.15, 0.29, 0.41, 0.51, 0.6, 0.7, 0.85, 1.0], "furthest_move": "O, by 1.05 Å", "order": "The cell's 2 moving rows go together.", "field_that_would_tilt_every_image_below_the_start_to_first_order_MV_per_cm": 1.6}}, "in_r²SCAN": {"lattice_Å": {"a": 5.365, "b": 5.072, "c": 5.079}, "tensile_stress_GPa": {"a": 4.5, "b": 1.4, "c": 0.0}, "change_of_polarisation_as_the_wall_passes_by_Berry_phases_µC_per_cm2": 95.9}, "in_PBEsol": {"lattice_Å": {"a": 5.335, "b": 5.05, "c": 5.048}, "tensile_stress_GPa": {"a": 4.7, "b": 1.5, "c": 0.0}, "change_of_polarisation_as_the_wall_passes_by_Berry_phases_µC_per_cm2": 103.1}, "band_edges": {"about": "On the k-mesh, with the potentials lined up in the middles of the domains.", "r²SCAN+rVV10": {"gap_of_a_single_domain_eV": 4.381, "gap_of_the_cell_with_walls_eV": 4.319, "shifts_of_its_valence_and_conduction_edges_eV": [0.1, 0.04]}, "HSE06": {"gap_of_a_single_domain_eV": 5.501, "gap_of_the_cell_with_walls_eV": 5.45, "shifts_of_its_valence_and_conduction_edges_eV": [0.09, 0.04]}}, "structure_in_r²SCAN+rVV10": {"about": "The atoms within 5.5 Å of the plane where the domains were joined, in Å.", "cell": [[5.062, 0.0, 0.0], [0.0, 5.35, 0.0], [0.0, 0.004, 55.871]], "atoms": ["O 1.274 1.196 -5.257", "O 3.805 1.480 -5.257", "O 1.279 3.861 -4.935", "O 3.810 4.165 -4.935", "Zr -0.005 2.533 -3.905", "Zr 2.526 0.142 -3.905", "O 1.682 1.871 -2.806", "O 4.213 0.805 -2.807", "O 1.748 4.584 -2.289", "O 4.279 3.443 -2.289", "Zr 0.073 -0.082 -1.228", "Zr 2.604 2.758 -1.228", "O 1.264 1.131 0.006", "O 3.795 1.545 0.006", "O 1.267 3.744 0.005", "O 3.798 4.282 0.005", "Zr -0.070 2.757 1.237", "Zr 2.460 -0.082 1.237", "O 0.848 1.871 2.817", "O 3.379 0.804 2.818", "O 0.783 4.584 2.298", "O 3.314 3.442 2.298", "Zr 0.006 0.142 3.914", "Zr 2.537 2.533 3.913", "O 1.257 1.196 5.267", "O 3.788 1.480 5.267", "O 1.253 3.861 4.945", "O 3.784 4.165 4.945"]}, "run_times": ["r²SCAN+rVV10 relaxation of the unit cell in our DFT code, with starts or steps proposed by the learned potential PET-MAD, and its Berry phases, 2 runs (12 atoms): 42 to 151 s each on 8 vCPUs (AMD EPYC, Intel Xeon).", "r²SCAN+rVV10 relaxations and elastic bands of a clean wall in our DFT code, with starts or steps proposed by the learned potential PET-MAD and a rough term for long-range fields (132 atoms): 6,066 s on 16 vCPUs (Intel Xeon).", "r²SCAN+rVV10 single points in our DFT code, with a search for lower electronic states (132 atoms): 2,168 s on 16 vCPUs (Intel Xeon).", "LDA relaxation of the unit cell in our DFT code, with starts or steps proposed by the learned potential PET-MAD, and its Berry phases, 2 runs (12 atoms): 42 to 64 s each on 8 vCPUs (AMD EPYC, Intel Xeon).", "LDA single points in our DFT code, with a search for lower electronic states (132 atoms): 195 s on 16 vCPUs (Intel Xeon).", "HSE06 relaxation of the unit cell in our DFT code, with starts or steps proposed by the learned potential PET-MAD, 2 runs (12 atoms): 51 to 74 s each on 8 vCPUs (AMD EPYC, Intel Xeon).", "HSE06 single points in our DFT code, with a search for lower electronic states (132 atoms): 2,403 s on 32 vCPUs (AMD EPYC).", "r²SCAN relaxation of the unit cell in our DFT code, with starts or steps proposed by the learned potential PET-MAD, and its Berry phases, 2 runs (12 atoms): 49 to 148 s each on 8 vCPUs (AMD EPYC, Intel Xeon).", "r²SCAN relaxations and elastic bands of a clean wall in our DFT code, with starts or steps proposed by the learned potential PET-MAD and a rough term for long-range fields (132 atoms): 4,444 s on 16 vCPUs (Intel Xeon).", "r²SCAN single points in our DFT code, with a search for lower electronic states (132 atoms): 1,934 s on 16 vCPUs (Intel Xeon).", "PBEsol relaxation of the unit cell in our DFT code, with starts or steps proposed by the learned potential PET-MAD, and its Berry phases, 2 runs (12 atoms): 51 to 102 s each on 8 vCPUs (AMD EPYC, Intel Xeon).", "PBEsol relaxations and elastic bands of a clean wall in our DFT code, with starts or steps proposed by the learned potential PET-MAD and a rough term for long-range fields (132 atoms): 2,902 s on 16 vCPUs (AMD EPYC).", "PBEsol single points in our DFT code, with a search for lower electronic states (132 atoms): 226 s on 16 vCPUs (Intel Xeon)."]}